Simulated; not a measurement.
{"formula": "TlNpSe2F", "space_group": "P2_1/m", "property": "electric field gradients and quadrupole couplings", "method": {"name": "r²SCAN+rVV10", "program": "dft", "known_error": "In our tests on 74 crystals, none a known magnet or with a U, 83 quadrupole couplings lay typically 10% from the measured ones, but small ones can be far off, and in four salts with nearly degenerate d orbitals Fe's Mössbauer splittings were mostly 1.6 to 3 times too large."}, "notes": ["The gradients are for atoms at rest. Vzz is the tensor's principal value of largest size. A site's number counts its element's sites in the structure's order.", "Spin–orbit coupling is left out, which can move the gradients at and beside Tl and Np. In our tests it moved some heavy elements' by next to nothing, and Bi's in Bi₂Se₃ by over half.", "We haven't compared a gradient at Tl with measurement, so the known error doesn't cover it.", "The gradients are those of the magnetic state, whose order, uneven filling of the orbitals or slight distortion can give a site a gradient or an asymmetry that the structure's symmetry forbids. Where it makes a site's atoms differ, the largest is given.", "The remaining notes are on the crystal's structure and ground state.", "A partly filled 5f shell has several states in r²SCAN, and a calculation can end in one that is up to 0.1 eV per atom above the lowest, with another gap and another ranking of the magnetic orders.", "The ground state's moments on neptunium are the spins alone, without the orbital moments that spin–orbit coupling brings. The real moments on neptunium, and their order, may be quite different, or they may vanish.", "r²SCAN puts the filled 5f levels of neptunium too high and the empty ones too low, so the real gap may be much wider than r²SCAN's.", "r²SCAN+rVV10 can choose the wrong magnetic order, or give one to a crystal that really has none."], "caution": "Some of these results are doubtful; see the notes after them.", "structure": {"cell": {"a": 7.801, "b": 4.172, "c": 8.928, "beta": 106.5}, "sites": [["Tl", "2e", 0.2286, 0.25, 0.3131], ["Np", "2e", 0.3117, 0.25, 0.8189], ["Se", "2e", 0.6593, 0.25, 0.3821], ["Se", "2e", 0.6947, 0.25, 0.9605], ["F", "2e", 0.0331, 0.25, 0.7429]], "relaxed_in": "r²SCAN+rVV10", "starting_structure": "a calculated one from the Alexandria database"}, "values": {"sites": {"Tl": {"Vzz_1e21_V_per_m2": -2.52, "asymmetry": 0.84}, "Np": {"Vzz_1e21_V_per_m2": null}, "Se1": {"Vzz_1e21_V_per_m2": -0.91, "asymmetry": 0.49}, "Se2": {"Vzz_1e21_V_per_m2": -3.09, "asymmetry": 0.64}, "F": {"Vzz_1e21_V_per_m2": 2.93, "asymmetry": 0.51, "Vzz_axis": "towards a neighbouring Np"}}}, "ground_state": {"method": "r²SCAN+rVV10", "program": "dft", "energy_above_hull_meV_per_atom": 123, "magnetic_order": "antiferromagnetic"}, "notes_on_the_results": {"notes": ["In 10²¹ V/m², Vzz comes out as −20.7 (asymmetry 0.77) at Np. That isn't given as a value, since the f shell may be partly filled, and this calculation can't be relied on for which of its orbitals are filled.", "By Löwdin's projections, F's p orbital along the axis of Vzz holds 1.78 electrons, and the two across it 1.85 each on average. These counts move charge from anions to cations, so they compare only between sites with like neighbours, and to about 0.03 electron. In our tests an imbalance of under 0.2 electron followed the gradient poorly.", "Where the asymmetry is near 1, Vzz's sign and axis say little."]}, "run_times": {"this_property": ["r²SCAN+rVV10 single point with electric field gradients (20 atoms, 80 k-points, spin-polarised): 92 s on 16 vCPUs (Intel Xeon).", "r²SCAN+rVV10 single point (20 atoms, 80 k-points, spin-polarised): 1.7 min on 16 vCPUs (Intel Xeon).", "Together these used 52 vCPU-minutes."]}}